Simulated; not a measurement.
{"formula": "CaBi2PdO6", "space_group": "R3", "property": "phonon spectrum", "method": {"name": "harmonic phonons by finite displacements in r²SCAN", "program": "The DFT code for the forces and phonopy 4.13 for the dynamical matrices, with our own scripts for the force constants, their interpolation and the sums", "known_error": "In our tests of r²SCAN on insulators without moments, the highest optical frequency at Γ, without any longitudinal shift, was typically 1.3% from the measured one (91 crystals) and the entropy at 298 K 1.2% (62), with nine in ten within about 6 and 4%, but one soft polar mode was 30% too low. Those tests had phonopy's usual interpolation, and not this one, which hasn't been tested against measurement. It's least sure for the softest sound waves, which it can make too stiff or too soft, and so for the displacements, above all in layers, chains or molecules."}, "notes": ["The force constants are from frozen waves at 4 distinct wavevectors, on a superlattice that is at least 11 Å across.", "The LO–TO splitting is from Born charges and ε∞ found by perturbation theory with r²SCAN.", "The optical frequencies at Γ are without the shift of the longitudinal modes.", "The sums over the modes are given whether or not the crystal survives to each temperature, and leave out anharmonicity and thermal expansion.", "An instability between the calculated wavevectors could be missed, as could a weak one to a uniform strain.", "The Debye temperature is that of a Debye spectrum with the same mean frequency, and can lie far from the usual one, which rests on the sound waves.", "Wavevectors q are in the reciprocal axes of the conventional cell.", "The vibrations are calculated without spin–orbit coupling, which can shift them with such heavy atoms.", "The remaining notes are on the crystal's structure and ground state.", "In our tests on compounds of Rh, Ir, Pd, Pt or Au with oxygen or a halogen, the gap in r²SCAN was typically 30 to 50% narrower than HSE06's, which may itself be too wide."], "structure": {"cell": {"a": 5.8, "c": 14.47}, "sites": [["Ca", "3a", 0, 0, 0], ["Bi", "3a", 0, 0, 0.2189], ["Bi", "3a", 0, 0, 0.7254], ["Pd", "3a", 0, 0, 0.5151], ["O", "9b", 0.0062, 0.4121, 0.7779], ["O", "9b", 0.0457, 0.7636, 0.602]], "relaxed_in": "r²SCAN", "starting_structure": "a calculated one from the Alexandria database"}, "values": {"has_imaginary_modes": false, "highest_frequency_cm-1": 655, "optical_frequencies_at_gamma_cm-1": [66, 66, 107, 135, 135, 141, 226, 226, 235, 256, 258, 258, 273, 287, 287, 357, 357, 373, 374, 374, 448, 477, 477, 518, 610, 610, 640], "highest_longitudinal_frequency_at_gamma_cm-1": 650, "frequencies_at_zone_boundary_cm-1": {"q = (1/2, 0, 1/2)": [35, 65, 73, 79, 88, 92, 138, 154, 169, 195, 208, 238, 251, 255, 263, 276, 297, 308, 334, 345, 362, 385, 430, 459, 490, 503, 538, 613, 632, 649], "q = (0, 1/2, 1)": [48, 55, 65, 74, 86, 102, 110, 149, 165, 173, 207, 221, 254, 259, 265, 292, 295, 315, 341, 342, 367, 380, 430, 463, 484, 504, 525, 610, 624, 635], "q = (0, 0, 3/2)": [65, 65, 68, 77, 77, 93, 168, 168, 181, 181, 197, 224, 251, 251, 260, 279, 304, 304, 358, 358, 372, 372, 435, 469, 474, 474, 571, 613, 613, 655]}, "dispersion_cm-1": {"(ζ, 0, 0)": {"ζ = 0": [0, 0, 0, 66, 92, 107, 135, 141, 175, 226, 230, 235, 256, 258, 273, 283, 287, 297, 357, 370, 373, 374, 397, 448, 477, 518, 522, 610, 640, 644], "ζ = 3/4*": [52, 59, 70, 75, 86, 95, 139, 158, 173, 193, 211, 223, 250, 259, 273, 280, 300, 318, 339, 352, 362, 372, 439, 450, 483, 496, 546, 611, 623, 649], "ζ = 3/2": [48, 55, 65, 74, 86, 102, 110, 149, 165, 173, 207, 221, 254, 259, 265, 292, 295, 315, 341, 342, 367, 380, 430, 463, 484, 504, 525, 610, 624, 635]}, "(ζ, ζ, 0)": {"ζ = 0": [0, 0, 0, 66, 92, 107, 135, 141, 175, 226, 230, 235, 256, 258, 273, 283, 287, 297, 357, 370, 373, 374, 397, 448, 477, 518, 522, 610, 640, 644], "ζ = 1/3*": [51, 65, 72, 77, 83, 94, 139, 156, 171, 176, 204, 228, 255, 262, 271, 289, 299, 315, 332, 340, 354, 384, 424, 463, 494, 512, 517, 609, 631, 639], "ζ = 1/2": [48, 55, 65, 74, 86, 102, 110, 149, 165, 173, 207, 221, 254, 259, 265, 292, 295, 315, 341, 342, 367, 380, 430, 463, 484, 504, 525, 610, 624, 635]}, "(0, 0, ζ)": {"ζ = 0": [0, 0, 0, 66, 66, 107, 135, 135, 188, 226, 226, 236, 258, 258, 270, 287, 287, 304, 357, 357, 374, 374, 398, 459, 477, 477, 576, 610, 610, 650], "ζ = 3/4*": [37, 38, 58, 78, 82, 99, 137, 147, 190, 201, 215, 221, 254, 258, 275, 292, 294, 306, 345, 362, 369, 376, 417, 462, 474, 477, 574, 608, 615, 653], "ζ = 3/2": [65, 65, 68, 77, 77, 93, 168, 168, 181, 181, 197, 224, 251, 251, 260, 279, 304, 304, 358, 358, 372, 372, 435, 469, 474, 474, 571, 613, 613, 655]}}, "density_of_states": {"bin_width_cm-1": 40, "percent_of_modes": [1, 12, 7, 6, 7, 6, 10, 9, 8, 6, 3, 4, 6, 3, 0, 7, 3]}, "mean_frequency_cm-1": 297, "mean_frequency_by_element_cm-1": {"Ca": 257, "Bi": 94, "Pd": 261, "O": 377}, "debye_temperature_of_the_mean_frequency_K": 570, "widest_gap_cm-1": 31, "branch_groups": [{"branches": 12, "range_cm-1": [0, 238], "kinetic_energy_percent": {"Bi": 48, "O": 32, "Pd": 14}}, {"branches": 10, "range_cm-1": [249, 386], "kinetic_energy_percent": {"O": 69, "Ca": 21}}, {"branches": 1, "range_cm-1": [397, 441], "kinetic_energy_percent": {"O": 92}}, {"branches": 4, "range_cm-1": [448, 576], "kinetic_energy_percent": {"O": 89}}, {"branches": 3, "range_cm-1": [607, 655], "kinetic_energy_percent": {"O": 93}}], "zero_point_energy_meV_per_atom": 55.2, "vibrational_free_energy_meV_per_atom": {"50 K": 55, "100 K": 52, "200 K": 40, "298 K": 19, "600 K": -84, "1000 K": -276}, "vibrational_entropy_J_per_K_mol_atoms": {"50 K": 2.7, "100 K": 7.4, "200 K": 16.7, "298 K": 24.2, "600 K": 39.8, "1000 K": 52.1}, "isochoric_heat_capacity_J_per_K_mol_atoms": {"50 K": 4.5, "100 K": 9.8, "200 K": 17.0, "298 K": 20.4, "600 K": 23.6, "1000 K": 24.4}, "isochoric_specific_heat_at_298_K_J_per_g_K": 0.31, "mean_on_site_force_constant_N_per_m": {"Ca": 174, "Bi": 152, "Pd": 575, "O": 157}, "rms_displacement_along_one_axis_at_298_K_Å": {"Ca": 0.084, "Bi": 0.089, "Pd": 0.068, "O": 0.101}, "rms_displacement_along_one_axis_at_0_K_Å": {"Ca": 0.045, "Bi": 0.033, "Pd": 0.031, "O": 0.06}, "rms_displacement_by_axis_at_298_K_Å": {"Ca": {"c": 0.083, "perpendicular to c": 0.084}, "Bi": {"c": 0.084, "perpendicular to c": 0.091}, "Pd": {"c": 0.07, "perpendicular to c": 0.067}, "O": {"c": 0.101, "perpendicular to c": 0.101}}}, "ground_state": {"method": "r²SCAN", "program": "dft", "energy_above_hull_meV_per_atom": 58, "magnetic_order": "none"}, "notes_on_the_results": {"notes": ["For the interpolation, each force constant, apart from the dipoles' part, which is summed by Ewald's method, is shared among its pair's periodic images, with weights that fall as the seventh power of their distance, and the shares are then adjusted to meet Born and Huang's conditions of rotational invariance and zero stress. That leaves the modes at the superlattice's own wavevectors as they were calculated.", "The zone's boundary is listed only where a wave doubles the cell. The softest mode there has 63% of its kinetic energy on Bi and 28% on O. O moves furthest.", "The dispersion's lines are in the reciprocal axes of the conventional cell, and run from Γ up to the wave that doubles the primitive cell. A point with * is interpolated, which is least sure for the lowest branches, and can make a real mode imaginary, or an imaginary one real. At ζ = 0 the longitudinal modes have their shift for that direction."]}, "run_times": {"this_property": ["r²SCAN single point, 21 runs (10 atoms, 6×6×6 k-mesh): 20 to 34 s each on 4 vCPUs (AMD EPYC), summing to 10 min.", "r²SCAN single point, 72 runs (20 atoms, 108 k-points): 12 to 26 s each on 16 vCPUs (AMD EPYC), summing to 23 min.", "r²SCAN DFPT permittivity and Born charges with their ground state (10 atoms, 5×5×5 k-mesh, further k-points of its own for the field's response): 15 s on 16 vCPUs (AMD EPYC).", "phonopy, phonon spectrum and thermal properties from given force constants (10 atoms): 5 s on 4 vCPUs (AMD EPYC).", "phonopy, phonon spectrum and thermal properties from given force constants (10 atoms): 39 s on 1 vCPU (Intel Xeon).", "phonopy, phonon density of states from given force constants (10 atoms): 17 s on 1 vCPU (Intel Xeon).", "phonopy, phonon dispersion from given force constants (10 atoms): 1 s on 1 vCPU (Intel Xeon).", "Together these used 6.9 vCPU-hours."]}}